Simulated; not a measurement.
{"material": "amorphous B₂Ca₂O₅ on monolayer WSe₂", "family": "amorphous insulators on monolayer channels", "design": {"channel": "WSe2", "host": "B", "guest": "Ca", "share": 0.5, "nitrogen": 0}, "what": "band alignment of amorphous B₂Ca₂O₅ and monolayer WSe₂, as the mean of 16 stacks", "method": "A stack is periodic, with one perfect trigonal prismatic sheet of 12 formula units between the two faces of a film of the insulator. The film was melted and quenched alone by the learned potential PET-MAD, with every mass set to 25 u, and four hydrogens on each face, which extra anions balance (two H₂O in an oxide). Restraints kept it within 21 Å, the anions apart, and each hydrogen on an anion near its face. That potential, with D3's dispersion, laid the sheet on the film and set the stack's height. Then r²SCAN+rVV10 relaxed its atoms for up to about eight steps at Γ, and r²SCAN at one other k-point lined up the sheet and the film's middle by the potentials at their atoms. The insulator's edges are medians over 6 cells of the glass alone, which PET-MAD quenched and r²SCAN relaxed. They are from PBE0 with 1/ε∞ of exact exchange, in one snapshot of PET-MAD's zero-point and 300 K vibrations. The sheet is cut from the 2H crystal, as r²SCAN+rVV10 relaxes that. Its edges are the free sheet's in HSE06, each moved as spin–orbit coupling moves r²SCAN's. The code is our DFT code, but for the crystal, the spin–orbit shifts and the glass's ε∞, which are VASP's. The optical permittivity is from r²SCAN in VASP.", "check_against_measurements": {"summary": "This method failed its check, against 20 barriers for holes by photoemission on MoS₂ and WS₂ of one or more layers. A change of insulator was 1.31 eV off (root mean square), where 0.5 was allowed and predicting no change gives 1.28. The values were 1.0 eV off, and the worst, one each of TiO₂ and ZnO, 2.5 eV. Three changes of channel on silica were 0.95 eV off, against 0.57. Six conduction edges by internal photoemission were from 0.4 eV too low to 1.4 eV too high. These figures are from before hydrogen was tethered to the anions in the melt. The channel's gap, which the barrier for electrons subtracts, is unchecked, as are the density, the permittivity and the bonds.", "properties": {}}, "caveats": ["The barriers rest on the dipoles of the film's faces, which the potential and the assumed amount of hydrogen set, and the standard errors leave that out. The potential feels no long-range field, and nothing keeps a film unpolarised. So a stack's barriers are for the film's middle, between faces whose own can differ by 2 eV. An insulator that is grown on a sheet may meet it quite differently, and its screening of the sheet's gap isn't included.", "A stack has a gap if r²SCAN gives it over 0.3 eV at its one k-point. The others are averaged in, and the mean is unsound if they are the majority.", "By our own rule, a cell is partly crystallised if its cations' strongest Bragg peak is over half a perfect crystal's. Glassy ones have 0.15 to 0.4 of it, and some lie between.", "The hybrid's gaps of these glasses can miss those of real films by about 2 eV either way. Silica's is 9.9 eV against a measured 8.9 (Afanas'ev and Stesmans, 2000).", "The quick quench leaves defects in some films, such as molecules of water, or silicon with under four anions."], "percent_of_stacks_with_a_gap": 100.0, "channel_gap_ev": 1.763, "values": {"electron_barrier_ev": 2.714, "hole_barrier_ev": 2.768, "insulator_gap_ev": 7.245, "density_g_cm3": 2.372, "optical_permittivity": 2.517}, "standard_errors_of_sampling": {"electron_barrier_ev": 0.103, "hole_barrier_ev": 0.105, "insulator_gap_ev": 0.078, "density_g_cm3": 0.046, "optical_permittivity": 0.035}, "standard_deviation_between_stacks_ev": 0.321, "with_the_glass_edges_from": {"r2scan": {"electron_barrier_ev": 1.771, "hole_barrier_ev": 0.719}, "hse06": {"electron_barrier_ev": 2.031, "hole_barrier_ev": 1.507}, "dielectric_dependent_pbe0_at_rest": {"electron_barrier_ev": 2.803, "hole_barrier_ev": 2.89}}, "partly_crystallised_but_counted_with_the_rest": {"stacks": "0 of 16", "cells_of_the_glass": "0 of 6"}, "estimate_for_four_sheets": {"how": "No such stack was calculated. Four free sheets' edges are placed by the potentials at their outermost sheet's atoms, in the monolayer's line-up. They are from a 6×6 k-mesh, which can widen the gap by about 0.1 eV.", "electron_barrier_ev": 2.83, "hole_barrier_ev": 2.825, "channel_gap_ev": 1.59}, "definitions": "The barrier for holes is the channel's valence edge less the insulator's, and that for electrons is the insulator's conduction edge less the channel's. By our own rule, the glass's valence edge passes over one filled level for every 20 anions, which in oxides usually puts it 0.2 to 0.7 eV under the highest, and with nitrogen can put it further. Its conduction edge passes over up to as many empty levels that are spread over fewer than ten atoms.", "run_times": ["r²SCAN and HSE06 on the channel in our DFT code, 2 runs (3 to 12 atoms): 24 to 45 s each on 16 vCPUs (AMD EPYC, Intel Xeon).", "melt, quench and vibrations of the glass with PET-MAD, 6 runs (126 atoms): 2,785 to 2,914 s each on 4 vCPUs (AMD EPYC).", "r²SCAN relaxation of the glass in our DFT code, 6 runs (126 atoms): 351 to 1,269 s each on 16 vCPUs (AMD EPYC).", "levels of the glass in our DFT code, once with HSE06 and twice with dielectric-dependent PBE0, 6 runs (126 atoms): 346 to 601 s each on 16 vCPUs (AMD EPYC, Intel Xeon).", "melt and quench of the film with PET-MAD, 16 runs (156 atoms): 1,121 to 3,226 s each on 4 vCPUs (AMD EPYC, Intel Xeon).", "relaxation of the sheet on the film with PET-MAD and D3, 16 runs (192 atoms): 488 to 885 s each on 4 vCPUs (AMD EPYC).", "r²SCAN+rVV10 relaxation of the stack in our DFT code, 16 runs (192 atoms): 88 to 141 s each on 16 vCPUs (AMD EPYC)."]}